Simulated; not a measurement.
{"series": "Core levels after adsorption of AcOH on the close-packed faces of bare metals", "what_changes": "the metal", "about": "These values are gathered from the members' own records, and the series may have further members that aren't given here. A pair of members is compared in the methods that have both. The methods disagree on it if two put it in opposite orders, each by more than any stated margin, and it's otherwise too close to tell if one is within that margin. Signs are counted likewise. A percentage is null where the mean size is within the margin. Agreement between methods doesn't show that they're right.", "quantities": [{"quantity": "O 1s binding energy from the Fermi level, in eV", "methods_and_checks": ["Plane-wave PAW DFT in VASP 6.6.1, as the difference of total energies with and without a core hole, corrected on a surface for the hole's periodic images. Each functional takes the same structure, which r²SCAN+rVV10 in our DFT code relaxed, mostly from a learned potential's proposal. Each element's binding energies are tied to one measured line, so the functionals' agreement on their size shows little, and it's their changes between members that test them. The runs have a frozen core, and on our test molecules r²SCAN's 2p shifts of Al, Si, P and S were on average 6 to 7% larger than all-electron PySCF's, by up to 0.6 eV, and some metals' were off by as large a share or more. A small shift whose initial- and final-state parts nearly cancel can be off by a larger one. A member with unlike atoms of an element gives the sort that its note names. Unless the quantity names an element, that atom can be of another element from one member to the next, as the one that binds comes first. Outside metals each face has its own zero, its vacuum level, so a change of binding energy between faces includes that of their potentials, and spectra wouldn't show it as it stands. Members can differ in their site and coverage, and their own records have the known errors."], "members": [{"member": "bare Al(111)", "note": "1s of O in AcOH, bonded to C, and to Al of the surface; its sort is unchecked against measurements", "r²SCAN": 531.06, "RPBE": 531.06, "PBEsol": 531.25}, {"member": "bare Co(0001)", "note": "1s of O in AcOH, bonded to C, and to 2 Co of the surface", "r²SCAN": 532.66, "RPBE": 532.62, "PBEsol": 532.8}, {"member": "bare Cu(111)", "note": "1s of O in AcOH, bonded to C, and to Cu of the surface", "r²SCAN": 532.2, "RPBE": 532.08, "PBEsol": 532.16}, {"member": "bare Mo(110)", "note": "1s of O in AcOH, bonded to C, and to 3 Mo of the surface", "r²SCAN": 531.77, "RPBE": 531.8, "PBEsol": 532.0}, {"member": "bare Ru(0001)", "note": "1s of O in AcOH, bonded to C, and to Ru of the surface", "r²SCAN": 532.27, "RPBE": 532.15, "PBEsol": 532.24}, {"member": "bare Rh(111)", "note": "1s of O in AcOH, bonded to C, and to Rh of the surface", "r²SCAN": 532.18, "RPBE": 532.05, "PBEsol": 532.13}, {"member": "bare Pd(111)", "note": "1s of O in AcOH, bonded to C, and to Pd of the surface", "r²SCAN": 531.83, "RPBE": 531.73, "PBEsol": 531.78}, {"member": "bare Ta(110)", "note": "1s of O in AcOH, bonded to C, and to 3 Ta of the surface", "r²SCAN": 532.13, "RPBE": 532.15, "PBEsol": 532.34}, {"member": "bare W(110)", "note": "1s of O in AcOH, bonded to C, and to 2 W of the surface; its sort is unchecked against measurements", "r²SCAN": 531.56, "RPBE": 531.61, "PBEsol": 531.8}, {"member": "bare Ir(111)", "note": "1s of O in AcOH, bonded to C, and to Ir of the surface", "r²SCAN": 532.14, "RPBE": 532.06, "PBEsol": 532.16}, {"member": "bare Pt(111)", "note": "1s of O in AcOH, bonded to C, and to Pt of the surface", "r²SCAN": 531.84, "RPBE": 531.78, "PBEsol": 531.85}], "agreement": {"margin": 0.1, "all methods": {"on_each_member's_sign": {"agree": 11, "disagree": 0}, "on_each_pair's_order": {"agree": 40, "disagree": 0, "too_close_to_tell": 15}}, "RPBE against r²SCAN": {"on_each_member's_sign": {"agree": 11, "disagree": 0}, "on_each_pair's_order": {"agree": 42, "disagree": 0, "too_close_to_tell": 13}, "mean_difference": -0.05, "mean_absolute_difference_as_percent_of_the_mean_size": 0.0, "mean_absolute_difference_in_changes_between_members_as_percent_of_their_mean_size": 16.5}, "PBEsol against r²SCAN": {"on_each_member's_sign": {"agree": 11, "disagree": 0}, "on_each_pair's_order": {"agree": 40, "disagree": 0, "too_close_to_tell": 15}, "mean_difference": 0.0791, "mean_absolute_difference_as_percent_of_the_mean_size": 0.0, "mean_absolute_difference_in_changes_between_members_as_percent_of_their_mean_size": 29.6}}}, {"quantity": "shift from free AcOH's O bonded to C, in eV", "methods_and_checks": ["Plane-wave PAW DFT in VASP 6.6.1, as the difference of total energies with and without a core hole, corrected on a surface for the hole's periodic images. Each functional takes the same structure, which r²SCAN+rVV10 in our DFT code relaxed, mostly from a learned potential's proposal. Each element's binding energies are tied to one measured line, so the functionals' agreement on their size shows little, and it's their changes between members that test them. The runs have a frozen core, and on our test molecules r²SCAN's 2p shifts of Al, Si, P and S were on average 6 to 7% larger than all-electron PySCF's, by up to 0.6 eV, and some metals' were off by as large a share or more. A small shift whose initial- and final-state parts nearly cancel can be off by a larger one. A member with unlike atoms of an element gives the sort that its note names. Unless the quantity names an element, that atom can be of another element from one member to the next, as the one that binds comes first. Outside metals each face has its own zero, its vacuum level, so a change of binding energy between faces includes that of their potentials, and spectra wouldn't show it as it stands. Members can differ in their site and coverage, and their own records have the known errors."], "members": [{"member": "bare Al(111)", "note": "1s of O in AcOH, bonded to C, and to Al of the surface; counted from free AcOH's O bonded to C; its sort is unchecked against measurements", "RPBE": -3.07, "PBEsol": -2.91}, {"member": "bare Co(0001)", "note": "1s of O in AcOH, bonded to C, and to 2 Co of the surface; counted from free AcOH's O bonded to C", "r²SCAN": -0.51, "RPBE": -0.69, "PBEsol": -0.36}, {"member": "bare Cu(111)", "note": "1s of O in AcOH, bonded to C, and to Cu of the surface; counted from free AcOH's O bonded to C", "r²SCAN": -1.13, "RPBE": -1.41}, {"member": "bare Mo(110)", "note": "1s of O in AcOH, bonded to C, and to 3 Mo of the surface; counted from free AcOH's O bonded to C", "RPBE": -1.85, "PBEsol": -1.52}, {"member": "bare Ru(0001)", "note": "1s of O in AcOH, bonded to C, and to Ru of the surface; counted from free AcOH's O bonded to C", "r²SCAN": -0.87, "RPBE": -1.07, "PBEsol": -0.84}, {"member": "bare Rh(111)", "note": "1s of O in AcOH, bonded to C, and to Rh of the surface; counted from free AcOH's O bonded to C", "r²SCAN": -0.87, "RPBE": -1.07, "PBEsol": -0.84}, {"member": "bare Pd(111)", "note": "1s of O in AcOH, bonded to C, and to Pd of the surface; counted from free AcOH's O bonded to C", "r²SCAN": -1.08, "RPBE": -1.29, "PBEsol": -1.09}, {"member": "bare Ta(110)", "note": "1s of O in AcOH, bonded to C, and to 3 Ta of the surface; counted from free AcOH's O bonded to C", "RPBE": -1.28, "PBEsol": -1.04}, {"member": "bare W(110)", "note": "1s of O in AcOH, bonded to C, and to 2 W of the surface; counted from free AcOH's O bonded to C; its sort is unchecked against measurements", "RPBE": -1.8, "PBEsol": -1.55}, {"member": "bare Ir(111)", "note": "1s of O in AcOH, bonded to C, and to Ir of the surface; counted from free AcOH's O bonded to C", "r²SCAN": -0.48, "RPBE": -0.68, "PBEsol": -0.46}, {"member": "bare Pt(111)", "note": "1s of O in AcOH, bonded to C, and to Pt of the surface; counted from free AcOH's O bonded to C", "r²SCAN": -0.56, "RPBE": -0.78, "PBEsol": -0.57}]}, {"quantity": "C 1s binding energy from the Fermi level, in eV", "methods_and_checks": ["Plane-wave PAW DFT in VASP 6.6.1, as the difference of total energies with and without a core hole, corrected on a surface for the hole's periodic images. Each functional takes the same structure, which r²SCAN+rVV10 in our DFT code relaxed, mostly from a learned potential's proposal. Each element's binding energies are tied to one measured line, so the functionals' agreement on their size shows little, and it's their changes between members that test them. The runs have a frozen core, and on our test molecules r²SCAN's 2p shifts of Al, Si, P and S were on average 6 to 7% larger than all-electron PySCF's, by up to 0.6 eV, and some metals' were off by as large a share or more. A small shift whose initial- and final-state parts nearly cancel can be off by a larger one. A member with unlike atoms of an element gives the sort that its note names. Unless the quantity names an element, that atom can be of another element from one member to the next, as the one that binds comes first. Outside metals each face has its own zero, its vacuum level, so a change of binding energy between faces includes that of their potentials, and spectra wouldn't show it as it stands. Members can differ in their site and coverage, and their own records have the known errors."], "members": [{"member": "bare Al(111)", "note": "1s of C in AcOH, bonded to 2 O and C, and to Al of the surface; its sort is unchecked against measurements", "r²SCAN": 286.53, "RPBE": 286.45, "PBEsol": 286.64}, {"member": "bare Co(0001)", "note": "1s of C in AcOH, bonded to 2 O and C", "r²SCAN": 287.45, "RPBE": 287.3, "PBEsol": 287.49}, {"member": "bare Cu(111)", "note": "1s of C in AcOH, bonded to 2 O and C", "r²SCAN": 287.87, "RPBE": 287.61, "PBEsol": 287.75}, {"member": "bare Mo(110)", "note": "1s of C in AcOH, bonded to 2 O and C, and to Mo of the surface", "r²SCAN": 286.59, "RPBE": 286.56, "PBEsol": 286.71}, {"member": "bare Ru(0001)", "note": "1s of C in AcOH, bonded to 2 O and C", "r²SCAN": 287.62, "RPBE": 287.38, "PBEsol": 287.51}, {"member": "bare Rh(111)", "note": "1s of C in AcOH, bonded to 2 O and C", "r²SCAN": 287.71, "RPBE": 287.45, "PBEsol": 287.57}, {"member": "bare Pd(111)", "note": "1s of C in AcOH, bonded to 2 O and C", "r²SCAN": 287.76, "RPBE": 287.51, "PBEsol": 287.6}, {"member": "bare Ta(110)", "note": "1s of C in AcOH, bonded to 2 O and C, and to Ta of the surface", "r²SCAN": 287.12, "RPBE": 287.05, "PBEsol": 287.21}, {"member": "bare W(110)", "note": "1s of C in AcOH, bonded to 2 O and C, and to W of the surface; its sort is unchecked against measurements", "r²SCAN": 286.5, "RPBE": 286.49, "PBEsol": 286.65}, {"member": "bare Ir(111)", "note": "1s of C in AcOH, bonded to 2 O and C", "r²SCAN": 287.72, "RPBE": 287.48, "PBEsol": 287.61}, {"member": "bare Pt(111)", "note": "1s of C in AcOH, bonded to 2 O and C", "r²SCAN": 287.77, "RPBE": 287.53, "PBEsol": 287.63}], "agreement": {"margin": 0.1, "all methods": {"on_each_member's_sign": {"agree": 11, "disagree": 0}, "on_each_pair's_order": {"agree": 39, "disagree": 0, "too_close_to_tell": 16}}, "RPBE against r²SCAN": {"on_each_member's_sign": {"agree": 11, "disagree": 0}, "on_each_pair's_order": {"agree": 41, "disagree": 0, "too_close_to_tell": 14}, "mean_difference": -0.166, "mean_absolute_difference_as_percent_of_the_mean_size": 0.1, "mean_absolute_difference_in_changes_between_members_as_percent_of_their_mean_size": 18.6}, "PBEsol against r²SCAN": {"on_each_member's_sign": {"agree": 11, "disagree": 0}, "on_each_pair's_order": {"agree": 40, "disagree": 0, "too_close_to_tell": 15}, "mean_difference": -0.0245, "mean_absolute_difference_as_percent_of_the_mean_size": 0.0, "mean_absolute_difference_in_changes_between_members_as_percent_of_their_mean_size": 23.3}}}, {"quantity": "shift from free AcOH's C bonded to 2 O and C, in eV", "methods_and_checks": ["Plane-wave PAW DFT in VASP 6.6.1, as the difference of total energies with and without a core hole, corrected on a surface for the hole's periodic images. Each functional takes the same structure, which r²SCAN+rVV10 in our DFT code relaxed, mostly from a learned potential's proposal. Each element's binding energies are tied to one measured line, so the functionals' agreement on their size shows little, and it's their changes between members that test them. The runs have a frozen core, and on our test molecules r²SCAN's 2p shifts of Al, Si, P and S were on average 6 to 7% larger than all-electron PySCF's, by up to 0.6 eV, and some metals' were off by as large a share or more. A small shift whose initial- and final-state parts nearly cancel can be off by a larger one. A member with unlike atoms of an element gives the sort that its note names. Unless the quantity names an element, that atom can be of another element from one member to the next, as the one that binds comes first. Outside metals each face has its own zero, its vacuum level, so a change of binding energy between faces includes that of their potentials, and spectra wouldn't show it as it stands. Members can differ in their site and coverage, and their own records have the known errors."], "members": [{"member": "bare Al(111)", "note": "1s of C in AcOH, bonded to 2 O and C, and to Al of the surface; counted from free AcOH's C bonded to 2 O and C; its sort is unchecked against measurements", "r²SCAN": -4.66, "RPBE": -4.55, "PBEsol": -4.43}, {"member": "bare Co(0001)", "note": "1s of C in AcOH, bonded to 2 O and C; counted from free AcOH's C bonded to 2 O and C", "r²SCAN": -2.79, "RPBE": -2.88, "PBEsol": -2.57}, {"member": "bare Cu(111)", "note": "1s of C in AcOH, bonded to 2 O and C; counted from free AcOH's C bonded to 2 O and C", "r²SCAN": -2.54, "RPBE": -2.74, "PBEsol": -2.5}, {"member": "bare Mo(110)", "note": "1s of C in AcOH, bonded to 2 O and C, and to Mo of the surface; counted from free AcOH's C bonded to 2 O and C", "r²SCAN": -4.04, "RPBE": -3.97, "PBEsol": -3.72}, {"member": "bare Ru(0001)", "note": "1s of C in AcOH, bonded to 2 O and C; counted from free AcOH's C bonded to 2 O and C", "r²SCAN": -2.59, "RPBE": -2.72, "PBEsol": -2.49}, {"member": "bare Rh(111)", "note": "1s of C in AcOH, bonded to 2 O and C; counted from free AcOH's C bonded to 2 O and C", "r²SCAN": -2.42, "RPBE": -2.54, "PBEsol": -2.31}, {"member": "bare Pd(111)", "note": "1s of C in AcOH, bonded to 2 O and C; counted from free AcOH's C bonded to 2 O and C", "r²SCAN": -2.22, "RPBE": -2.39, "PBEsol": -2.17}, {"member": "bare Ta(110)", "note": "1s of C in AcOH, bonded to 2 O and C, and to Ta of the surface; counted from free AcOH's C bonded to 2 O and C", "r²SCAN": -3.25, "RPBE": -3.25, "PBEsol": -3.08}, {"member": "bare W(110)", "note": "1s of C in AcOH, bonded to 2 O and C, and to W of the surface; counted from free AcOH's C bonded to 2 O and C; its sort is unchecked against measurements", "r²SCAN": -3.85, "RPBE": -3.79, "PBEsol": -3.6}, {"member": "bare Ir(111)", "note": "1s of C in AcOH, bonded to 2 O and C; counted from free AcOH's C bonded to 2 O and C", "r²SCAN": -1.98, "RPBE": -2.13, "PBEsol": -1.92}, {"member": "bare Pt(111)", "note": "1s of C in AcOH, bonded to 2 O and C; counted from free AcOH's C bonded to 2 O and C", "r²SCAN": -1.7, "RPBE": -1.9, "PBEsol": -1.7}], "agreement": {"margin": 0.1, "all methods": {"on_each_member's_sign": {"agree": 11, "disagree": 0}, "on_each_pair's_order": {"agree": 52, "disagree": 0, "too_close_to_tell": 3}}, "RPBE against r²SCAN": {"on_each_member's_sign": {"agree": 11, "disagree": 0}, "on_each_pair's_order": {"agree": 54, "disagree": 0, "too_close_to_tell": 1}, "mean_difference": -0.0745, "mean_absolute_difference_as_percent_of_the_mean_size": 4.1, "mean_absolute_difference_in_changes_between_members_as_percent_of_their_mean_size": 12.3}, "PBEsol against r²SCAN": {"on_each_member's_sign": {"agree": 11, "disagree": 0}, "on_each_pair's_order": {"agree": 52, "disagree": 0, "too_close_to_tell": 3}, "mean_difference": 0.141, "mean_absolute_difference_as_percent_of_the_mean_size": 4.8, "mean_absolute_difference_in_changes_between_members_as_percent_of_their_mean_size": 11.3}}}, {"quantity": "shift from free AcOH's O bonded to H and C, in eV", "methods_and_checks": ["Plane-wave PAW DFT in VASP 6.6.1, as the difference of total energies with and without a core hole, corrected on a surface for the hole's periodic images. Each functional takes the same structure, which r²SCAN+rVV10 in our DFT code relaxed, mostly from a learned potential's proposal. Each element's binding energies are tied to one measured line, so the functionals' agreement on their size shows little, and it's their changes between members that test them. The runs have a frozen core, and on our test molecules r²SCAN's 2p shifts of Al, Si, P and S were on average 6 to 7% larger than all-electron PySCF's, by up to 0.6 eV, and some metals' were off by as large a share or more. A small shift whose initial- and final-state parts nearly cancel can be off by a larger one. A member with unlike atoms of an element gives the sort that its note names. Unless the quantity names an element, that atom can be of another element from one member to the next, as the one that binds comes first. Outside metals each face has its own zero, its vacuum level, so a change of binding energy between faces includes that of their potentials, and spectra wouldn't show it as it stands. Members can differ in their site and coverage, and their own records have the known errors."], "members": [{"member": "bare Al(111)", "note": "1s of O in AcOH, bonded to H and C, and to Al of the surface; counted from free AcOH's O bonded to H and C; its sort is unchecked against measurements", "r²SCAN": -2.97, "RPBE": -3.01, "PBEsol": -2.87}, {"member": "bare Co(0001)", "note": "1s of O in AcOH, bonded to H and C; counted from free AcOH's O bonded to H and C", "r²SCAN": -1.44, "RPBE": -1.64, "PBEsol": -1.42}, {"member": "bare Cu(111)", "note": "1s of O in AcOH, bonded to H and C; counted from free AcOH's O bonded to H and C", "r²SCAN": -1.76, "RPBE": -1.96, "PBEsol": -1.79}, {"member": "bare Mo(110)", "note": "1s of O in AcOH, bonded to H and C, and to Mo of the surface; counted from free AcOH's O bonded to H and C", "r²SCAN": -1.97, "RPBE": -2.07, "PBEsol": -1.82}, {"member": "bare Ru(0001)", "note": "1s of O in AcOH, bonded to H and C; counted from free AcOH's O bonded to H and C", "r²SCAN": -1.91, "RPBE": -2.06, "PBEsol": -1.9}, {"member": "bare Rh(111)", "note": "1s of O in AcOH, bonded to H and C; counted from free AcOH's O bonded to H and C", "r²SCAN": -1.85, "RPBE": -2.01, "PBEsol": -1.85}, {"member": "bare Pd(111)", "note": "1s of O in AcOH, bonded to H and C; counted from free AcOH's O bonded to H and C", "r²SCAN": -1.85, "RPBE": -2.02, "PBEsol": -1.89}, {"member": "bare Ta(110)", "note": "1s of O in AcOH, bonded to H and C, and to 2 Ta of the surface; counted from free AcOH's O bonded to H and C", "r²SCAN": -1.07, "RPBE": -1.26, "PBEsol": -1.05}, {"member": "bare W(110)", "note": "1s of O in AcOH, bonded to H and C, and to W of the surface; counted from free AcOH's O bonded to H and C; its sort is unchecked against measurements", "r²SCAN": -1.88, "RPBE": -1.99, "PBEsol": -1.79}, {"member": "bare Ir(111)", "note": "1s of O in AcOH, bonded to H and C; counted from free AcOH's O bonded to H and C", "r²SCAN": -1.46, "RPBE": -1.62, "PBEsol": -1.47}, {"member": "bare Pt(111)", "note": "1s of O in AcOH, bonded to H and C; counted from free AcOH's O bonded to H and C", "r²SCAN": -1.34, "RPBE": -1.53, "PBEsol": -1.39}], "agreement": {"margin": 0.1, "all methods": {"on_each_member's_sign": {"agree": 11, "disagree": 0}, "on_each_pair's_order": {"agree": 37, "disagree": 0, "too_close_to_tell": 18}}, "RPBE against r²SCAN": {"on_each_member's_sign": {"agree": 11, "disagree": 0}, "on_each_pair's_order": {"agree": 38, "disagree": 0, "too_close_to_tell": 17}, "mean_difference": -0.152, "mean_absolute_difference_as_percent_of_the_mean_size": 8.6, "mean_absolute_difference_in_changes_between_members_as_percent_of_their_mean_size": 10.7}, "PBEsol against r²SCAN": {"on_each_member's_sign": {"agree": 11, "disagree": 0}, "on_each_pair's_order": {"agree": 38, "disagree": 0, "too_close_to_tell": 17}, "mean_difference": 0.0236, "mean_absolute_difference_as_percent_of_the_mean_size": 2.7, "mean_absolute_difference_in_changes_between_members_as_percent_of_their_mean_size": 13.9}}}, {"quantity": "shift from free AcOH's C bonded to 3 H and C, in eV", "methods_and_checks": ["Plane-wave PAW DFT in VASP 6.6.1, as the difference of total energies with and without a core hole, corrected on a surface for the hole's periodic images. Each functional takes the same structure, which r²SCAN+rVV10 in our DFT code relaxed, mostly from a learned potential's proposal. Each element's binding energies are tied to one measured line, so the functionals' agreement on their size shows little, and it's their changes between members that test them. The runs have a frozen core, and on our test molecules r²SCAN's 2p shifts of Al, Si, P and S were on average 6 to 7% larger than all-electron PySCF's, by up to 0.6 eV, and some metals' were off by as large a share or more. A small shift whose initial- and final-state parts nearly cancel can be off by a larger one. A member with unlike atoms of an element gives the sort that its note names. Unless the quantity names an element, that atom can be of another element from one member to the next, as the one that binds comes first. Outside metals each face has its own zero, its vacuum level, so a change of binding energy between faces includes that of their potentials, and spectra wouldn't show it as it stands. Members can differ in their site and coverage, and their own records have the known errors."], "members": [{"member": "bare Al(111)", "note": "1s of C in AcOH, bonded to 3 H and C; counted from free AcOH's C bonded to 3 H and C; its sort is unchecked against measurements", "r²SCAN": -2.4, "RPBE": -2.4, "PBEsol": -2.32}, {"member": "bare Co(0001)", "note": "1s of C in AcOH, bonded to 3 H and C; counted from free AcOH's C bonded to 3 H and C; its own record has a doubt. With a hole in every cell the work function is under 2 eV, so the species probably draws too many electrons.", "r²SCAN": -0.51, "RPBE": -0.7, "PBEsol": -0.55}, {"member": "bare Cu(111)", "note": "1s of C in AcOH, bonded to 3 H and C; counted from free AcOH's C bonded to 3 H and C; its own record has a doubt. With a hole in every cell the work function is under 2 eV, so the species probably draws too many electrons.", "r²SCAN": -0.46, "RPBE": -0.69, "PBEsol": -0.53}, {"member": "bare Mo(110)", "note": "1s of C in AcOH, bonded to 3 H and C; counted from free AcOH's C bonded to 3 H and C", "r²SCAN": -1.84, "RPBE": -1.91, "PBEsol": -1.75}, {"member": "bare Ru(0001)", "note": "1s of C in AcOH, bonded to 3 H and C; counted from free AcOH's C bonded to 3 H and C; its own record has a doubt. With a hole in every cell the work function is under 2 eV, so the species probably draws too many electrons.", "r²SCAN": -0.61, "RPBE": -0.72, "PBEsol": -0.64}, {"member": "bare Rh(111)", "note": "1s of C in AcOH, bonded to 3 H and C; counted from free AcOH's C bonded to 3 H and C; its own record has a doubt. With a hole in every cell the work function is under 2 eV, so the species probably draws too many electrons.", "r²SCAN": -0.51, "RPBE": -0.64, "PBEsol": -0.56}, {"member": "bare Pd(111)", "note": "1s of C in AcOH, bonded to 3 H and C; counted from free AcOH's C bonded to 3 H and C; its own record has a doubt. With a hole in every cell the work function is under 2 eV, so the species probably draws too many electrons.", "r²SCAN": -0.56, "RPBE": -0.67, "PBEsol": -0.63}, {"member": "bare Ta(110)", "note": "1s of C in AcOH, bonded to 3 H and C; counted from free AcOH's C bonded to 3 H and C", "r²SCAN": -1.23, "RPBE": -1.35, "PBEsol": -1.23}, {"member": "bare W(110)", "note": "1s of C in AcOH, bonded to 3 H and C; counted from free AcOH's C bonded to 3 H and C; its sort is unchecked against measurements", "r²SCAN": -1.84, "RPBE": -1.93, "PBEsol": -1.81}, {"member": "bare Ir(111)", "note": "1s of C in AcOH, bonded to 3 H and C; counted from free AcOH's C bonded to 3 H and C; its own record has a doubt. With a hole in every cell the work function is under 2 eV, so the species probably draws too many electrons.", "r²SCAN": -0.31, "RPBE": -0.38, "PBEsol": -0.31}, {"member": "bare Pt(111)", "note": "1s of C in AcOH, bonded to 3 H and C; counted from free AcOH's C bonded to 3 H and C; its own record has a doubt. With a hole in every cell the work function is under 2 eV, so the species probably draws too many electrons.", "r²SCAN": -0.28, "RPBE": -0.36, "PBEsol": -0.31}], "agreement": {"margin": 0.1, "all methods": {"on_each_member's_sign": {"agree": 11, "disagree": 0}, "on_each_pair's_order": {"agree": 43, "disagree": 0, "too_close_to_tell": 12}}, "RPBE against r²SCAN": {"on_each_member's_sign": {"agree": 11, "disagree": 0}, "on_each_pair's_order": {"agree": 43, "disagree": 0, "too_close_to_tell": 12}, "mean_difference": -0.109, "mean_absolute_difference_as_percent_of_the_mean_size": 11.4, "mean_absolute_difference_in_changes_between_members_as_percent_of_their_mean_size": 8.5}, "PBEsol against r²SCAN": {"on_each_member's_sign": {"agree": 11, "disagree": 0}, "on_each_pair's_order": {"agree": 44, "disagree": 0, "too_close_to_tell": 11}, "mean_difference": -0.00818, "mean_absolute_difference_as_percent_of_the_mean_size": 4.6, "mean_absolute_difference_in_changes_between_members_as_percent_of_their_mean_size": 7.8}}}, {"quantity": "shift from the substrate's own line, of a surface atom that the species has changed, in eV", "methods_and_checks": ["Plane-wave PAW DFT in VASP 6.6.1, as the difference of total energies with and without a core hole, corrected on a surface for the hole's periodic images. Each functional takes the same structure, which r²SCAN+rVV10 in our DFT code relaxed, mostly from a learned potential's proposal. Each element's binding energies are tied to one measured line, so the functionals' agreement on their size shows little, and it's their changes between members that test them. The runs have a frozen core, and on our test molecules r²SCAN's 2p shifts of Al, Si, P and S were on average 6 to 7% larger than all-electron PySCF's, by up to 0.6 eV, and some metals' were off by as large a share or more. A small shift whose initial- and final-state parts nearly cancel can be off by a larger one. A member with unlike atoms of an element gives the sort that its note names. Unless the quantity names an element, that atom can be of another element from one member to the next, as the one that binds comes first. Outside metals each face has its own zero, its vacuum level, so a change of binding energy between faces includes that of their potentials, and spectra wouldn't show it as it stands. Members can differ in their site and coverage, and their own records have the known errors."], "members": [{"member": "bare Al(111)", "note": "2p3/2 of surface Al bonded to 8 Al, and to O of the species; its sort is unchecked against measurements", "r²SCAN": 0.24, "RPBE": 0.27, "PBEsol": 0.27}, {"member": "bare Co(0001)", "note": "2p3/2 of surface Co bonded to 9 Co, and to O of the species; its own record has a doubt", "r²SCAN": -0.16, "RPBE": -0.24, "PBEsol": -0.24}, {"member": "bare Cu(111)", "note": "2p3/2 of surface Cu bonded to 9 Cu, and to O of the species", "r²SCAN": -0.35, "RPBE": -0.35, "PBEsol": -0.35}, {"member": "bare Mo(110)", "note": "3d5/2 of surface Mo bonded to 10 Mo, and to O of the species", "r²SCAN": -0.04, "RPBE": -0.06, "PBEsol": -0.05}, {"member": "bare Ru(0001)", "note": "3d5/2 of surface Ru bonded to 9 Ru, and to O of the species", "r²SCAN": -0.13, "RPBE": -0.13, "PBEsol": -0.1}, {"member": "bare Rh(111)", "note": "3d5/2 of surface Rh bonded to 9 Rh, and to O of the species", "r²SCAN": -0.12, "RPBE": -0.16, "PBEsol": -0.14}, {"member": "bare Pd(111)", "note": "3d5/2 of surface Pd bonded to 9 Pd, and to O of the species", "r²SCAN": 0.0, "RPBE": -0.03, "PBEsol": -0.02}, {"member": "bare Ta(110)", "note": "4f7/2 of surface Ta bonded to 10 Ta, and to O of the species", "r²SCAN": 0.68, "RPBE": 0.64, "PBEsol": 0.64}, {"member": "bare W(110)", "note": "4f7/2 of surface W bonded to 10 W, and to O of the species; its sort is unchecked against measurements", "r²SCAN": 0.0, "RPBE": 0.0, "PBEsol": 0.01}, {"member": "bare Ir(111)", "note": "4f7/2 of surface Ir bonded to 9 Ir, and to O of the species", "r²SCAN": -0.11, "RPBE": -0.12, "PBEsol": -0.11}, {"member": "bare Pt(111)", "note": "4f7/2 of surface Pt bonded to 9 Pt, and to O of the species", "r²SCAN": 0.04, "RPBE": 0.0, "PBEsol": 0.01}], "agreement": {"margin": 0.1, "all methods": {"on_each_member's_sign": {"agree": 6, "disagree": 0, "too_close_to_tell": 5}, "on_each_pair's_order": {"agree": 38, "disagree": 0, "too_close_to_tell": 17}}, "RPBE against r²SCAN": {"on_each_member's_sign": {"agree": 7, "disagree": 0, "too_close_to_tell": 4}, "on_each_pair's_order": {"agree": 38, "disagree": 0, "too_close_to_tell": 17}, "mean_difference": -0.0209, "mean_absolute_difference_as_percent_of_the_mean_size": 15.5, "mean_absolute_difference_in_changes_between_members_as_percent_of_their_mean_size": 12.2}, "PBEsol against r²SCAN": {"on_each_member's_sign": {"agree": 6, "disagree": 0, "too_close_to_tell": 5}, "on_each_pair's_order": {"agree": 38, "disagree": 0, "too_close_to_tell": 17}, "mean_difference": -0.0118, "mean_absolute_difference_as_percent_of_the_mean_size": 14.4, "mean_absolute_difference_in_changes_between_members_as_percent_of_their_mean_size": 13.3}}}]}